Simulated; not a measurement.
{"formula": "AgCu2NbSe4", "space_group": "P-42m", "property": "point defect", "of": {"defect": "Mg on Cu's site"}, "method": {"name": "HSE06 supercell at one k-point, with the atoms held where r²SCAN+rVV10 left them after a search in PBEsol, and corrected for its size, with a higher spin's energy counted from its closed shell's by a second code", "program": "VASP 6.6.1, with our DFT code for the band gap and the permittivities, our DFT code for the energy of a higher spin against its closed shell, and pydefect 0.10.1 for the correction", "known_error": "Twenty donors' levels were 0.13 eV from measured ones on average, but the eight deeper than 0.1 eV were 0.3 off and the worst 1.2. None of those checks against measurement had a state whose energy was counted from its closed shell's by a second code, as one is here."}, "notes": ["Charges from +1 to −1 were calculated, in a supercell of 48 atoms whose images lie 10.0 Å apart. There, at one mean-value k-point, away from Γ, VASP relaxed ten defect structures with PBEsol, and then, with r²SCAN+rVV10, the best at each charge that the defect held. A relaxation stops, often at its first step in the second functional, once it is predicted to gain under 4 meV more in the first or 8 meV in the second, and that gain is counted. One that runs out of steps may have up to 50 meV left. The size correction (after Kumagai and Oba) uses a static permittivity of 6.4 to 7.2 by axis.", "The remaining notes are on the crystal's structure and ground state.", "r²SCAN+rVV10 puts Cu's and Ag's filled d levels too high, so such a compound's gap is typically 0.6 to 1.1 eV too narrow, and can close."], "values": {"host_band_gap_eV": 2.02, "stable_charges": [1, 0, -1], "further_charges_may_be_stable": true, "transition_levels": [{"charges": "+1/0", "above_valence_band_eV": 1.38, "below_conduction_band_eV": 0.64}, {"charges": "0/-1", "above_valence_band_eV": 1.82, "below_conduction_band_eV": 0.2}]}, "structure": {"cell": {"a": 5.649, "c": 6.034}, "sites": [["Ag", "1a", 0, 0, 0], ["Cu", "2f", 0.5, 0, 0.5], ["Nb", "1c", 0, 0, 0.5], ["Se", "4n", 0.2566, 0.2566, 0.274]], "relaxed_in": "r²SCAN+rVV10", "starting_structure": "a calculated one, made by putting other elements into a structure from the Materials Project or the Crystallography Open Database and relaxing it with the learned potential PET-OMat"}, "ground_state": {"method": "r²SCAN+rVV10", "program": "our DFT code", "energy_above_hull_meV_per_atom": 0, "magnetic_order": "none"}, "notes_on_the_results": {"notes": ["VASP then ran HSE06 on four of the defect's structures and on the perfect cell, with the atoms held. Those are the states that were stable in r²SCAN or might become so, and the hybrid hasn't tested any other charge. The valence-band top is the perfect cell's highest level, moved by r²SCAN's step from its k-point to the true top, and the gap of 2.0 eV is HSE06's by our DFT code.", "As the Fermi level rises through the gap, the defect's charge goes from +1 to 0, then −1. (+1/0) lies 1.38 eV above the valence-band top and 0.64 eV below the conduction-band bottom. (0/−1) lies 1.82 eV above the valence-band top and 0.20 eV below the conduction-band bottom.", "At a charge of +1, it has 4 Se at 2.55 Å and 2 Nb at 3.01 Å, where Cu had 4 Se at 2.42 Å and 2 Nb at 2.82 Å. At a charge of 0, with one unpaired electron and 85% of the atoms' spin on one Nb, it has 4 Se at 2.50 to 2.58 Å and 1 Nb at 2.90 Å, where Cu had 4 Se at 2.42 Å and 2 Nb at 2.82 Å (of which 1 Nb is now 3.09 Å away). At a charge of −1, with two unpaired electrons and 67% of the atoms' spin on two Nb, it has 4 Se at 2.55 Å and 2 Nb at 2.97 Å, where Cu had 4 Se at 2.42 Å and 2 Nb at 2.82 Å.", "Where a closed shell's last filled and first empty orbitals lay close in energy and were at least partly localised, our DFT code relaxed it in r²SCAN+rVV10 both without spin and as a triplet. For the charge of −1, where they lay 0.09 eV apart, the triplet was then relaxed in VASP too, and there it lies 0.59 eV lower than the closed shell once the spread carriers have moved with the band edges (0.18 eV lower before), and so takes its place. Our DFT code then ran HSE06 on both spins, each held at its own structure in r²SCAN+rVV10. The higher spin's energy is VASP's for the closed shell plus our DFT code's difference, and its atoms' spins are our DFT code's, by Hirshfeld's partition. In HSE06 the triplet at −1 is 0.56 eV lower than the closed shell, and takes its place. No state with opposed spins and no net moment was sought.", "At a charge of −1 the extra electrons spread widely from each of the search's usual starting structures that settled in PBEsol, whose conduction band lies too low. So four distorted starting structures were relaxed again at a k-point where that band lies 0.18 eV higher. None gave a settled structure with those electrons localised in the gap. The triplet at that charge comes from a separate test. A DX centre isn't ruled out.", "Each charge's spin was chosen at a k-point that splits degenerate levels, and in PBEsol unless another came close there or a triplet was run as above, so a higher one may be the true one. Only the nearest neighbours are listed, so longer bonds may be left out."]}, "run_times": {"this_property": ["Our DFT code, r²SCAN single point, 2 runs (8 atoms): 7 s (48 k-points) and 19 s (192 k-points) on 4 vCPUs (AMD EPYC).", "Our DFT code, r²SCAN single point with band energies, 2 runs (8 atoms, 48 k-points): 14 s (bands at 20 k-points) and 38 s (bands at 41 k-points) on 4 vCPUs.", "Our DFT code, HSE06 single point with band energies (8 atoms, 5×5×5 k-mesh, bands at 7 k-points): 2.3 min on 16 vCPUs (Intel Xeon).", "Our DFT code, r²SCAN single point with band energies (8 atoms, 5×5×5 k-mesh, bands at 4 k-points): 8 s on 4 vCPUs (AMD EPYC).", "Our DFT code, r²SCAN DFPT Γ-point phonons, permittivity and Born charges with their ground state (8 atoms, 5×5×5 k-mesh, further k-points of its own for the field's response): 36 s on 16 vCPUs (Intel Xeon).", "pydefect, finite-size charge corrections, 21 runs: 1 to 5 s each on 4 vCPUs (AMD EPYC), summing to 48 s.", "Our DFT code, r²SCAN+rVV10 relaxation of a supercell's atoms, to compare its spins, 2 runs (48 atoms, 1 k-point): 2.5 min (2 steps) and 5.2 min (spin-polarised, 3 steps) on 4 vCPUs (Intel Xeon).", "Our DFT code, HSE06 single point of a supercell, to compare its spins, 2 runs (48 atoms, 1 k-point): 6.5 min and 12 min (spin-polarised) on 4 vCPUs (Intel Xeon).", "Its runs, timed or not, include those on the perfect crystal, and the semilocal search for the defect's structures."]}}